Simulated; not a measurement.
{"formula": "TbNiIn2", "space_group": "Cmcm", "property": "Raman spectrum", "method": {"name": "harmonic modes at Γ, from force constants by perturbation theory in r²SCAN", "program": "Our DFT code, with our own scripts for the modes and their symmetries", "known_error": "In our tests on 8 metals, half of 23 measured Raman lines were met within 2.1%, but three were 13 to 15% off."}, "notes": ["The lines' areas aren't calculated.", "The k-points can move a metal's low modes far: in our tests a denser mesh raised one by half in one metal, and made a large imaginary one real in another.", "Our tests of these vibrations against measurement had no crystal with a partly filled 4f shell in the core.", "The remaining notes are on the crystal's structure and ground state.", "Tb is calculated as trivalent, with its 4f electrons held in the core, so their moment and levels are left out. Its PAW file is pslibrary's, regenerated with an added f projector that was set by agreement with VASP."], "caution": "Some of these results are doubtful; see the notes after them.", "structure": {"cell": {"a": 4.318, "b": 10.453, "c": 7.305}, "sites": [["Tb", "4c", 0, 0.0677, 0.25], ["Ni", "4c", 0, 0.7874, 0.25], ["In", "8f", 0, 0.3555, 0.0497]], "relaxed_in": "r²SCAN", "starting_structure": "a calculated one from the Materials Project"}, "values": {"lines_allowed_by_symmetry": 12, "strongest_line_cm-1": null, "strongest_line_percent_of_area": null, "strongest_line_efficiency_1e-9_per_cm_per_sr": null, "total_efficiency_1e-9_per_cm_per_sr": null, "lines": [{"frequency_cm-1": 79, "symmetry": "Ag", "kinetic_energy_and_motion": "Tb 81%, In 18%"}, {"frequency_cm-1": 84, "symmetry": "B3g", "kinetic_energy_and_motion": "Tb 54%, In 44%"}, {"frequency_cm-1": 85, "symmetry": "B1g", "kinetic_energy_and_motion": "Tb 59%, In 35%"}, {"frequency_cm-1": 113, "symmetry": "B1g", "kinetic_energy_and_motion": "Tb 38%, In 34%, Ni 28%"}, {"frequency_cm-1": 120, "symmetry": "B3g", "kinetic_energy_and_motion": "In 84%"}, {"frequency_cm-1": 121, "symmetry": "Ag", "kinetic_energy_and_motion": "Ni 77%, In 22%"}, {"frequency_cm-1": 126, "symmetry": "B2g", "kinetic_energy_and_motion": "In 100%"}, {"frequency_cm-1": 132, "symmetry": "B3g", "kinetic_energy_and_motion": "In 56%, Tb 43%"}, {"frequency_cm-1": 148, "symmetry": "Ag", "kinetic_energy_and_motion": "In 86%"}, {"frequency_cm-1": 176, "symmetry": "Ag", "kinetic_energy_and_motion": "In 74%, Ni 23%"}, {"frequency_cm-1": 187, "symmetry": "B1g", "kinetic_energy_and_motion": "Ni 66%, In 31%"}, {"frequency_cm-1": 196, "symmetry": "B3g", "kinetic_energy_and_motion": "Ni 82%, In 16%"}], "optical_modes_by_where_symmetry_allows_them": {"Raman": "4Ag + 3B1g + B2g + 4B3g", "infrared": "3B1u + 3B2u + 2B3u", "neither Raman nor infrared": "Au"}}, "ground_state": {"method": "r²SCAN", "program": "our DFT code", "energy_above_hull_meV_per_atom": 0, "magnetic_order_without_4f_moments": "none"}, "notes_on_the_results": {"notes": ["In r²SCAN the crystal has no gap, so any laser would be in resonance.", "A separate calculation of its harmonic spectrum, by frozen waves, found no imaginary mode at its own wavevectors."]}, "run_times": {"this_property": ["Our DFT code, r²SCAN DFPT Γ-point phonons with their ground state (8 atoms, 540 k-points): 15 min on 16 vCPUs (Intel Xeon)."]}}